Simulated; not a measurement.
{"formula": "InPS4", "space_group": "I-4", "property": "the band gap in LAK, TASK, mTASK or HLE17, semilocal stand-ins for a hybrid", "method": {"name": "a meta-GGA made for gaps, starting from the crystal as relaxed in r²SCAN", "program": "VASP 6.6.1", "settings": {"functional": "HLE17"}, "run_in": "HLE17", "in_general": "Each meta-GGA is self-consistent on the ground state's structure and magnetic order, without spin–orbit coupling. In our tests against measured gaps, mean errors for s–p semiconductors and wide-gap insulators were: TASK +0.1 and −0.5 eV, mTASK +0.4 and +0.5, LAK −0.2 and −2.4, HLE17 −0.3 and −1.7, and r²SCAN −0.6 and −2.5. All were low for oxides with empty d shells, and TASK averaged −0.7 in oxides and fluorides. VASP gives the levels, and our own scripts find the band edges. Any check in GPAW calls Libxc through a wrapper of our own for LAK and HLE17, and makes some of its PAW files afresh.", "caveats": ["HLE17's authors scaled its exchange and correlation empirically, partly to match semiconductors' measured band gaps, and this crystal may have been among those used."]}, "values": {"band_gap_in_HLE17_in_eV": 2.88, "excess_of_the_least_direct_gap_over_the_band_gap_in_HLE17_in_eV": 0.05}, "structure": {"cell": {"a": 5.757, "c": 9.043}, "sites": [["In", "2a", 0, 0, 0], ["P", "2c", 0, 0.5, 0.25], ["S", "8g", 0.1953, 0.2688, 0.3693]], "relaxed_in": "r²SCAN", "starting_structure": "a measured one from the Crystallography Open Database"}, "notes_on_the_results": {"notes": ["Band gap in HLE17, by VASP, on the structure that r²SCAN gave: 2.88 eV, indirect, from the zone-boundary point k = (0.5, 0.5, 0) to Γ. The least direct gap is 2.93 eV, at the zone-boundary point k = (0.5, 0.5, 0). Here k is in the reciprocal axes of the conventional cell.", "Band gap in r²SCAN itself, by our DFT code in the ground state: 2.87 eV, indirect, from the zone-boundary point k = (0.5, 0.5, 0) to Γ."]}, "run_times": {"this_calculation": ["VASP, HLE17 ground state and band-edge search (6 atoms, 4×4×4 k-mesh): 89 s on 16 vCPUs (Intel Xeon)."]}}